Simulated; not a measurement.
{"formula": "Zn5TeSe4", "space_group": "R3m", "property": "Seebeck coefficient against doping and temperature", "of": {"carriers": "holes"}, "method": {"name": "Boltzmann equation at a constant relaxation time, on HSE06's bands with spin–orbit coupling, as our own script fitted them to its levels and r²SCAN's", "program": "The DFT code and BoltzTraP2 26.3.1", "known_error": "In our tests on 16 doped crystals with gaps under 1 eV in r²SCAN, it missed 66 measured coefficients by 20 μV/K in the median, and nine in ten by under 70. Our checks add no k-points between the lines that a note describes, so a value can occasionally be off by several times what they show, above all where many bands cross near an edge, as in a supercell."}, "notes": ["Each mass is that of one parabolic band with as many holes and the same conductivity or Seebeck coefficient.", "While one sign of carrier conducts, the coefficient depends on how the relaxation time changes with energy, and not on its length. The second set of values has scattering in proportion to the density of states, which in doped crystals missed measurements by more, nearly always falling short, and sometimes had the wrong sign.", "The highest power factor is sought among the dopings of 10¹⁷ to 10²¹ per cm³ that give the coefficient the carriers' own sign, and leave the Fermi level within 0.5 eV of the gap.", "Doping only moves the Fermi level in the static crystal's bands, which is crude at 10²¹ per cm³. Phonon drag and polarons are left out, and whether the crystal can be so doped or so heated isn't calculated.", "The remaining notes are on the crystal's structure and ground state.", "With spin–orbit coupling a gap in r²SCAN is usually too narrow, so it needn't be nearer the real one than the gap without."], "caution": "Some of these results are doubtful; see the notes after them.", "structure": {"cell": {"a": 4.072, "c": 49.845}, "sites": [["Zn", "3a", 0, 0, 0], ["Zn", "3a", 0, 0, 0.1946], ["Zn", "3a", 0, 0, 0.398], ["Zn", "3a", 0, 0, 0.593], ["Zn", "3a", 0, 0, 0.7963], ["Te", "3a", 0, 0, 0.6459], ["Se", "3a", 0, 0, 0.049], ["Se", "3a", 0, 0, 0.2439], ["Se", "3a", 0, 0, 0.4473], ["Se", "3a", 0, 0, 0.8456]], "relaxed_in": "r²SCAN", "starting_structure": "a calculated one from the Alexandria database"}, "values": {"net_doping_per_cm3": [1e+18, 1e+19, 1e+20, 1e+21], "seebeck_coefficient_microvolt_per_K": {"300 K": [395, 198, 39, null], "600 K": [457, 259, 78, null], "900 K": [496, 299, 114, null]}, "seebeck_coefficient_with_scattering_by_density_of_states_microvolt_per_K": {"300 K": [385, 187, 21, null], "600 K": [438, 239, 51, null], "900 K": [468, 271, 78, null]}, "seebeck_coefficient_by_axis_microvolt_per_K": {"a": {"300 K": [395, 198, 39, null], "600 K": [457, 259, 78, null], "900 K": [496, 299, 114, null]}, "c": {"300 K": [null, null, null, null], "600 K": [null, null, null, null], "900 K": [null, null, null, null]}}, "conductivity_over_relaxation_time_1e18_per_ohm_m_s": {"300 K": [0.081, 0.79, 5.9, null], "600 K": [0.071, 0.69, 5.5, null], "900 K": [0.062, 0.6, 5.0, null]}, "conductivity_over_relaxation_time_by_axis_1e18_per_ohm_m_s": {"a": {"300 K": [0.12, 1.2, 8.9, null], "600 K": [0.11, 1.0, 8.2, null], "900 K": [0.092, 0.91, 7.5, null]}, "c": {"300 K": [null, null, null, null], "600 K": [null, null, null, null], "900 K": [null, null, null, null]}}, "undoped_seebeck_coefficient_microvolt_per_K": {"600 K": -462, "900 K": -345}, "undoped_seebeck_coefficient_with_scattering_by_density_of_states_microvolt_per_K": {"600 K": -910, "900 K": -618}, "undoped_seebeck_coefficient_by_axis_microvolt_per_K": {"a": {"600 K": -258, "900 K": -203}, "c": {"600 K": -1098, "900 K": -778}}, "undoped_conductivity_over_relaxation_time_1e18_per_ohm_m_s": {"600 K": 3.3e-05, "900 K": 0.0024}, "undoped_conductivity_over_relaxation_time_by_axis_1e18_per_ohm_m_s": {"a": {"600 K": 3.8e-05, "900 K": 0.0027}, "c": {"600 K": 2.4e-05, "900 K": 0.0017}}, "undoped_carriers_of_each_sign_per_cm3": {"600 K": 130000000000000.0, "900 K": 9900000000000000.0}, "fermi_level_below_the_valence_band_top_eV": {"300 K": [-0.07, 0.0, 0.16, null], "600 K": [-0.17, -0.05, 0.15, null], "900 K": [-0.3, -0.12, 0.12, null]}, "conductivity_mass_in_electron_masses": {"300 K": [0.35, 0.36, 0.47, null], "600 K": [0.4, 0.41, 0.51, null], "900 K": [0.46, 0.47, 0.56, null]}, "seebeck_mass_in_electron_masses": {"300 K": [0.47, 0.44, 0.28, null], "600 K": [0.38, 0.37, 0.29, null], "900 K": [0.34, 0.34, 0.3, null]}, "highest_power_factor_over_relaxation_time_1e10_W_per_m_K2_s": {"300 K": 3.2, "600 K": 5.5, "900 K": 7.6}, "doping_at_that_power_factor_per_cm3": {"300 K": 1e+19, "600 K": 3e+19, "900 K": 4e+19}, "seebeck_coefficient_at_that_power_factor_microvolt_per_K": {"300 K": 172, "600 K": 175, "900 K": 177}, "gap_of_these_bands_eV": 1.17}, "ground_state": {"method": "r²SCAN", "program": "dft", "energy_above_hull_meV_per_atom": 20, "magnetic_order": "none"}, "notes_on_the_results": {"notes": ["The bands are r²SCAN's, corrected by a fit to HSE06's own levels at 34 k-points. Near the edges the fit misses a point that is left out of it by about 1 meV, on average.", "The bands have a gap of 1.17 eV, against a gap of 0.72 eV in r²SCAN with spin–orbit coupling.", "The sums count the calculated bands' states within 1.2 eV of the band edges, with BoltzTraP2's limit on the Fermi function's argument (fd._FD_XMAX) set to 60. For the second set, our script finds the mean squared velocity at each energy in bins of 0.005 meV, on up to eight randomly shifted k-meshes.", "BoltzTraP2 interpolated the bands from 297 k-points that symmetry leaves distinct, and misses further points near the edges by about 1 meV. The crystal's lattice planes lie up to 16.6 Å apart, so each k-point near a band edge was put on a line of 16 across the zone, at right angles to those planes. As a check, the sums were repeated with lines of half as many, and with a Fourier series that is smoother from one line to the next, each time with other random shifts. That changes the given tables of Seebeck coefficients and conductivities by 3% or less, with a coefficient's size taken as at least 86 μV/K and at most 500. The values along an axis are null wherever it conducts under 2% as well as the best, since the fit's errors of a few meV can exceed the bands' own dispersion along it.", "The undoped values hang on the gap, and the coefficient above all on the assumption that electrons and holes have the same relaxation time. At 600 and 900 K they hold only for a perfect crystal, since a real one's defects can outnumber so few carriers. At 300 K so few carriers cross the gap that they aren't given.", "A Seebeck coefficient is also null where the Fermi level would lie over 0.5 eV beyond the gap, which wasn't calculated.", "The values without an axis are for grains of all orientations side by side. It can conduct under 5% as well along c as it does at best, so the coefficient there is of little use, and a few carriers of the other sign can set it.", "The remaining notes are on the crystal's structure and ground state.", "Without spin–orbit coupling, a narrow gap in r²SCAN of a compound of Sb, Te, Hg or Tl can be too wide as well as too narrow."]}, "run_times": {"this_property": ["r²SCAN+SOC single point with band energies, 6 runs (10 atoms, 100 k-points): from 12 s (bands at 3 k-points) to 30 s (bands at 4 k-points) on 16 vCPUs (AMD EPYC), summing to 2.2 min.", "Gaussian-process model of a hybrid's correction to the bands, 3 runs: 1 s each on 4 vCPUs (AMD EPYC), summing to 3 s.", "HSE06+SOC single point with band energies, 2 runs (10 atoms, 16 k-points, light settings): 5.0 min (bands at 12 k-points) and 6.7 min (bands at 18 k-points) on 16 vCPUs (AMD EPYC).", "r²SCAN+SOC single point with band energies, 3 runs (10 atoms, 100 k-points, bands at 79 k-points): 43 to 46 s each on 16 vCPUs (Intel Xeon), summing to 2.2 min.", "BoltzTraP2, band interpolation and Boltzmann transport, 3 runs (10 atoms, 12 bands): from 30 s to 51 s (both of those: 297 irreducible k-points) on 4 vCPUs (AMD EPYC), summing to 2.0 min.", "Together these used 4.4 vCPU-hours."]}}